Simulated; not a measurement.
{"formula": "C4H10N2O2", "space_group": "Pnma", "property": "spin–orbit splittings at the band edges", "method": {"name": "r²SCAN with spin–orbit coupling", "program": "dft", "known_error": "In our tests on 11 semiconductors with no atom heavier than tellurium, r²SCAN's split-off energies were typically 5% under the measured ones (in Carrier and Wei, arXiv:cond-mat/0403409), while its gaps are usually too narrow, and its spin splittings have had only one test against measurement (Sakano et al., arXiv:1205.3005)."}, "notes": ["The bands, and so the gap, were made self-consistent with spin–orbit coupling, with no atom moved.", "The crystal has an inversion, which with time reversal keeps every level twofold, so no band's spins are split.", "The remaining notes are on the crystal's structure and ground state.", "In a crystal of molecules, the gap in r²SCAN+rVV10 was typically 35 to 45% narrower than by G₀W₀ in our tests."], "caution": "The crystal's structure or ground state is in some doubt; see the notes after the results.", "values": {"r²SCAN_gap_without_the_coupling_eV": 4.84, "r²SCAN_gap_with_the_coupling_eV": 4.84, "valence_top_at": "Γ", "conduction_bottom_at": "Γ", "valence_spin_splitting_meV": 0, "valence_spin_splitting_coefficient_α_eV_Å": 0, "conduction_spin_splitting_meV": 0, "conduction_spin_splitting_coefficient_α_eV_Å": 0}, "structure": {"cell": {"a": 9.115, "b": 9.252, "c": 7.848}, "sites": [["C", "4c", 0.0529, 0.25, 0.1078], ["C", "4c", 0.1367, 0.25, 0.274], ["C", "4c", 0.3165, 0.25, 0.745], ["C", "4c", 0.3924, 0.25, 0.9131], ["H", "4c", 0.4357, 0.25, 0.362], ["H", "4c", 0.5106, 0.25, 0.8906], ["H", "8d", 0.0753, 0.1531, 0.033], ["H", "8d", 0.1335, 0.6532, 0.4861], ["H", "8d", 0.1895, 0.5302, 0.2315], ["H", "8d", 0.2582, 0.6257, 0.0498], ["O", "8d", 0.1677, 0.1299, 0.3413], ["N", "8d", 0.2143, 0.6261, 0.1711]], "relaxed_in": "r²SCAN+rVV10", "starting_structure": "a measured one from the Crystallography Open Database"}, "ground_state": {"method": "r²SCAN+rVV10", "program": "dft", "energy_above_hull_meV_per_atom": 68, "magnetic_order": "none"}, "notes_on_the_results": {"notes": ["Without the coupling, neither edge is a threefold level that lies clear of the other bands, so no split-off energy is given.", "The remaining notes are on the crystal's structure and ground state.", "Its volume ends 8% smaller and its cell's a ends 9% shorter than in the measured structure from which it began. The calculation leaves out thermal and zero-point expansion.", "Another structure of this formula, a measured one (COD 9007523) in space group R3c, made of separate C₂H₅ON molecules, lies 7 meV per atom below the crystal."]}, "run_times": {"this_property": ["r²SCAN single point, 2 runs (72 atoms): 14 s (3×3×3 k-mesh) and 23 s (54 k-points) on 16 vCPUs (Intel Xeon).", "r²SCAN single point with band energies, 2 runs (72 atoms, 3×3×3 k-mesh): 14 s (bands at 4 k-points) and 20 s (bands at 42 k-points) on 16 vCPUs (Intel Xeon).", "r²SCAN+SOC single point with band energies (72 atoms, 3×3×3 k-mesh, with a search for the band edges over many further k-points): 39 s on 16 vCPUs (Intel Xeon).", "Together these used 29 vCPU-minutes."]}}